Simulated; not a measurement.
{"formula": "Ta4ZnAlC2", "space_group": "P-6m2", "property": "relaxed structure and formation energy", "method": {"name": "r²SCAN", "program": "dft", "known_error": "On alloys and other crystals with few anions or none in our tests, it missed measured formation enthalpies by 0.05 eV per atom and volumes by 1.5% on average. Its competing phases and elements may have used any of our builds. Put on one zero, their energies agreed within 0.13 meV per atom in nine of ten, but about one magnetic run in fifty ended in another state."}, "notes": ["A learned potential took the relaxation's first steps, and DFT finished it. No distortion of lower symmetry was looked for, except any that an order of spins or orbitals brings, so the crystal may be unstable against one.", "The values with spin–orbit coupling rest on a further run, with no atom moved. All the others leave it out.", "The hull is built from a list of measured and predicted phases of these elements, in the same method. Most of those were relaxed by a learned potential and then loosely by DFT, which in a few left the potential's cell as it was.", "In our tests the cohesive energies of 22 transition metals missed by 0.4 eV per atom on average, and a compound carries its elements' errors in proportion.", "The states at the Fermi level are averaged over about 0.1 eV.", "A label such as Ta1 counts that element's sites, in the structure's order.", "Our list of phases has no other structure of this formula, so none was compared."], "structure": {"cell": {"a": 3.095, "c": 13.777}, "sites": [["Ta", "2g", 0, 0, 0.338], ["Ta", "2h", "1/3", "2/3", 0.1593], ["Zn", "1a", 0, 0, 0], ["Al", "1d", "1/3", "2/3", 0.5], ["C", "2i", "2/3", "1/3", 0.2472]], "relaxed_in": "r²SCAN", "before_relaxation": {"source": "a calculated one from the Open Quantum Materials Database", "space_group": "P-6m2", "cell": {"a": 3.114, "c": 13.821}, "sites": [["Ta", "2g", 0, 0, 0.3389], ["Ta", "2h", "1/3", "2/3", 0.1606], ["Zn", "1a", 0, 0, 0], ["Al", "1d", "1/3", "2/3", 0.5], ["C", "2i", "2/3", "1/3", 0.2483]]}}, "values": {"formation_energy_eV_per_atom": -0.509, "energy_above_hull_meV_per_atom": 62, "cohesive_energy_eV_per_atom": 7.02, "band_gap_eV": 0.0, "states_at_fermi_level_per_eV_per_atom": 0.37, "unenhanced_sommerfeld_coefficient_mJ_per_K2_per_mol_of_atoms": 0.87, "density_g_per_cm3": 12.21, "volume_Å3_per_atom": 14.29, "magnetic_order": "none", "formation_energy_with_spin_orbit_eV_per_atom": -0.515, "band_gap_with_spin_orbit_eV": 0.0, "states_at_fermi_level_with_spin_orbit_per_eV_per_atom": 0.4, "dimensions_of_bonding": 3, "is_polar": false, "nearest_neighbours_Å": {"Ta–C": 2.16, "Ta–Zn": 2.83, "Ta–Al": 2.86}, "neighbours": {"Ta1": "3 C at 2.18 Å, 3 Al at 2.86 Å and 9 Ta (3 at 3.04 and 6 at 3.10 Å)", "Ta2": "3 C at 2.16 Å, 3 Zn at 2.83 Å and 9 Ta (3 at 3.04 and 6 at 3.10 Å)", "Zn": "6 Ta at 2.83 Å and 6 Zn at 3.10 Å [anticuboctahedron]", "Al": "6 Ta at 2.86 Å and 6 Al at 3.10 Å [anticuboctahedron]", "C": "6 Ta (3 at 2.16 and 3 at 2.18 Å) [CTa₆ octahedron]"}, "lowest_mixture_of_other_formulas": [{"formula": "Ta4C3", "space_group": "R-3m", "share_of_atoms": 0.438, "formation_energy_eV_per_atom": -0.715, "structure_is_from": "our own calculations"}, {"formula": "TaZnAl", "space_group": "Cmcm", "share_of_atoms": 0.375, "formation_energy_eV_per_atom": -0.339, "structure_is_from": "our own calculations"}, {"formula": "Ta2C", "space_group": "P-3m1", "share_of_atoms": 0.188, "formation_energy_eV_per_atom": -0.698, "structure_is_from": "the Materials Project"}], "energy_above_that_mixture_meV_per_atom": 62}, "notes_on_the_results": {"notes": ["Through its 3 C, each Ta shares edges with 3 Ta, and corners with 9 Ta (Ta–C–Ta 90 to 179°). That count leaves out Zn and Al.", "The formation energy is relative to bcc Ta, hcp Zn, fcc Al and graphite.", "No lower state came from starting with parallel or opposed spins."]}, "run_times": {"relaxation_and_ground_state": ["The learned potential PET-MAD, first guess at the structure, which DFT may not use (8 atoms): 13 s on 4 vCPUs (AMD EPYC).", "r²SCAN single point, 11 runs: from 6 s (8 atoms, 363 k-points, light settings) to 26 s (16 atoms, 242 k-points, spin-polarised, light settings) on 4 vCPUs (AMD EPYC), summing to 2.1 min.", "r²SCAN single point, 2 runs (16 atoms, spin-polarised, light settings): 15 s (216 k-points) and 19 s (288 k-points) on 16 vCPUs (AMD EPYC).", "r²SCAN relaxation (8 atoms, 432 k-points, 5 steps): 17 s on 4 vCPUs (AMD EPYC).", "r²SCAN relaxation (8 atoms, 1,024 k-points, 4 steps): 12 s on 16 vCPUs (AMD EPYC).", "r²SCAN single point with band energies (8 atoms, 507 k-points, bands at 164 k-points): 20 s on 4 vCPUs (AMD EPYC).", "r²SCAN single point with density of states (8 atoms, 300 k-points, 2,400-point k-mesh for the density of states): 16 s on 4 vCPUs (AMD EPYC).", "r²SCAN+SOC single point with density of states (8 atoms, 300 k-points, 2,400-point k-mesh for the density of states): 16 s on 16 vCPUs (AMD EPYC).", "Together these used 29 vCPU-minutes."]}}